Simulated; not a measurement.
{"material": "amorphous La₉₅Hf₅ oxide", "family": "amorphous high-κ oxides", "design": {"base": "La", "second": "Hf", "second_percent": 5, "third": null, "third_percent": 0, "fourth": null, "fourth_percent": 0, "nitrogen": 0}, "nominal_atomic_percent": {"Hf": 1.98, "La": 37.62, "O": 60.4}, "method": "One cell of this glass, which learned potentials quenched from the melt and DFT then relaxed. One cell's values scatter about the glass's. Springs kept the hot anions from pairing. So fast a quench leaves more disorder than a real glass has, and the composition may really crystallise or unmix. VASP then calculated the cells in r²SCAN+rVV10 at one k-point, without spin. A cell counts as relaxed if no force is over 0.15 eV/Å. A learned potential proposes how the ions follow a strain or a field, and directions in which it slides are pinned. That can leave one cell's modulus a fifth too high. The moduli are Voigt's averages, an upper bound. Neighbours are counted within 1.32 times the cation's usual distance to its three nearest anions, and their means are over the cations. The mean bond length averages each kind of bond's median. The formation energy is from the elements' crystals and molecules, whose runs had their own cutoff and k-meshes, with no correction. The electrons' responses are plain r²SCAN's. The spectrum is of independent electrons on a finer mesh, with the empty bands raised by HSE06's shift. Tauc's line is fitted where α is 30,000 to 200,000 per cm, and no gap is given where it ends well below the cells' lowest transitions. The index is at 633 nm, from ε∞ in a finite field, with that spectrum's dispersion.", "check_against_measurements": {"summary": "Against measurements on dense films and bulk glasses of oxides and oxynitrides, this method's mean error, and its root-mean-square error in a change, were: density 1% low and 5% (45 cases); Young's modulus 18% low and 21% (29 cases); index 1% high and 3% (34 cases); dielectric constant κ 3% low and 37% (76 cases); Tauc gap 13% low and 23% (31 cases, and 1 with no value). Over amorphous materials of all sorts, they were 1% high and 2% for 50 bond lengths, and 1% high and 13% for 53 coordination numbers. No formation energy or thermal conductivity was compared.", "properties": {"density": {"bar": "met", "least_change_taken_as_resolved": "12%"}, "Young's modulus": {"bar": "missed, with an error in a change of 21% (23% among films), against a bar of 11% and 64% for predicting no change", "least_change_taken_as_resolved": "26%"}, "refractive index": {"bar": "missed, with an error in a change of 4.1% among films, against a bar of 3.5% and 19% for predicting no change", "least_change_taken_as_resolved": "7%"}, "dielectric constant κ": {"bar": "missed, with an error in a change of 37% (45% among films), against a bar of 15% and 90% for predicting no change", "least_change_taken_as_resolved": "57%"}, "Tauc gap": {"bar": "missed, with an error in a change of 23%, against a bar of 9% and 39% for predicting no change", "least_change_taken_as_resolved": "26%"}, "mean bond length": {"bar": "missed, with an error in a change of 2.7% among films, against a bar of 2% and 22% for predicting no change", "least_change_taken_as_resolved": "4%"}, "mean coordination number": {"bar": "missed, with an error in a change of 13% (15% among films), against a bar of 10% and 69% for predicting no change", "least_change_taken_as_resolved": "17%"}}}, "known_limit": "In the comparison with measurements, five of nine films with much La or Zr had a calculated κ of 1.6 to 1.8 times the measured one, though two of LaLuO₃ had a third too little. So a rise in κ that comes from adding either may not be real.", "atoms_in_the_cell": {"Hf": 2, "La": 38, "O": 61}, "density_g_per_cm3": 6.429, "youngs_modulus_gpa": 77.887, "mean_coordination": 6.475, "mean_bond_length_angstrom": 2.446, "formation_energy_ev_per_atom": -3.662, "static_dielectric_constant": 28.767, "refractive_index": 2.098, "tauc_gap_ev": 4.86, "bulk_modulus_gpa": 84.335, "shear_modulus_gpa": 28.931, "electronic_dielectric_constant": 4.257, "hse06_gap_between_levels_at_gamma_ev": 4.806, "failures": [], "structure_from_the_learned_potential": {"cubic_cell_side_angstrom": 11.953, "positions_angstrom": {"Hf": [[8.838, 11.168, 1.96], [3.352, 8.14, 2.188]], "La": [[1.588, 1.312, 9.474], [7.526, 11.06, 8.019], [6.541, 10.701, 11.75], [5.171, 1.748, 10.38], [6.838, 4.315, 7.596], [1.116, 8.388, 8.956], [5.148, 5.092, 4.566], [10.827, 6.958, 6.956], [0.76, 4.094, 6.211], [2.2, 10.941, 4.169], [1.061, 2.196, 0.813], [2.861, 7.501, 5.946], [11.626, 10.425, 0.542], [9.321, 1.102, 11.118], [0.132, 11.302, 6.928], [5.579, 10.117, 4.117], [7.308, 4.83, 10.826], [9.103, 5.03, 4.599], [3.842, 4.649, 0.061], [4.194, 1.587, 2.357], [7.473, 2.869, 1.793], [10.91, 1.428, 3.692], [10.237, 4.76, 1.395], [5.061, 7.889, 10.262], [9.331, 8.113, 10.265], [9.417, 10.063, 5.146], [6.937, 1.565, 5.038], [9.843, 2.192, 7.488], [11.571, 8.053, 3.57], [3.352, 5.173, 8.419], [0.904, 6.868, 11.85], [6.962, 7.734, 7.011], [6.789, 7.461, 1.542], [3.87, 1.659, 6.59], [1.484, 5.059, 3.028], [10.702, 4.514, 9.845], [3.098, 10.742, 0.214], [3.892, 10.478, 7.994]], "O": [[11.599, 1.951, 5.932], [7.715, 0.664, 1.007], [10.205, 9.739, 2.526], [10.716, 4.505, 7.367], [9.653, 7.735, 4.969], [10.552, 0.545, 1.435], [8.097, 5.518, 2.39], [8.302, 3.112, 6.052], [11.683, 6.55, 1.882], [2.272, 3.151, 7.76], [7.248, 5.743, 5.651], [7.238, 9.854, 5.757], [2.709, 6.321, 1.47], [7.296, 0.323, 10.069], [3.294, 8.246, 8.331], [5.37, 3.324, 6.096], [9.268, 10.643, 11.817], [4.454, 10.248, 10.405], [11.785, 10.946, 4.643], [9.253, 3.078, 3.313], [4.996, 7.535, 3.32], [1.125, 0.103, 11.534], [5.713, 6.109, 11.943], [5.852, 3.028, 3.421], [11.603, 8.772, 10.938], [6.104, 0.583, 6.985], [3.895, 9.617, 5.65], [6.061, 9.334, 8.426], [7.202, 8.481, 11.366], [3.732, 10.162, 2.591], [11.152, 1.965, 9.572], [2.006, 0.653, 2.446], [3.764, 0.827, 8.768], [9.596, 11.721, 6.982], [8.482, 3.452, 9.128], [1.41, 6.173, 7.368], [2.844, 6.285, 10.446], [4.775, 0.364, 0.452], [4.578, 8.589, 0.614], [11.942, 3.285, 2.613], [7.201, 9.938, 2.13], [2.821, 2.543, 11.031], [2.847, 3.465, 1.876], [11.605, 5.742, 4.73], [5.789, 3.23, 0.207], [5.228, 3.956, 9.413], [9.055, 3.25, 0.001], [8.711, 0.067, 3.821], [2.793, 5.043, 4.907], [1.506, 10.734, 8.776], [7.065, 6.389, 8.993], [4.75, 6.21, 6.74], [0.163, 4.504, 11.791], [9.071, 8.557, 7.921], [4.765, 0.44, 4.335], [1.626, 8.959, 1.088], [2.25, 0.017, 6.262], [9.35, 5.985, 11.326], [0.296, 8.864, 6.783], [11.188, 6.734, 9.279], [1.977, 8.13, 3.814]]}}, "structure_relaxed_by_dft": {"cubic_cell_side_angstrom": 11.952, "positions_angstrom": {"Hf": [[8.844, 11.17, 1.964], [3.343, 8.135, 2.174]], "La": [[1.597, 1.311, 9.46], [7.53, 11.063, 8.026], [6.551, 10.704, 11.764], [5.184, 1.746, 10.379], [6.861, 4.309, 7.609], [1.113, 8.404, 8.945], [5.158, 5.091, 4.583], [10.822, 6.948, 6.944], [0.761, 4.086, 6.211], [2.202, 10.971, 4.144], [1.053, 2.183, 0.814], [2.861, 7.506, 5.934], [11.616, 10.427, 0.524], [9.327, 1.12, 11.119], [0.136, 11.317, 6.914], [5.581, 10.125, 4.1], [7.315, 4.836, 10.859], [9.112, 5.01, 4.596], [3.819, 4.647, 0.04], [4.222, 1.613, 2.32], [7.478, 2.881, 1.805], [10.907, 1.414, 3.704], [10.243, 4.757, 1.396], [5.064, 7.889, 10.264], [9.314, 8.088, 10.24], [9.411, 10.065, 5.165], [6.961, 1.567, 5.021], [9.845, 2.181, 7.492], [11.566, 8.057, 3.563], [3.354, 5.165, 8.409], [0.877, 6.866, 11.842], [6.967, 7.743, 7.001], [6.78, 7.46, 1.55], [3.892, 1.657, 6.591], [1.49, 5.062, 3.025], [10.704, 4.505, 9.842], [3.099, 10.747, 0.207], [3.897, 10.469, 7.996]], "O": [[11.59, 1.949, 5.952], [7.699, 0.668, 1.043], [10.224, 9.746, 2.522], [10.705, 4.498, 7.357], [9.645, 7.75, 4.964], [10.552, 0.557, 1.447], [8.07, 5.496, 2.369], [8.3, 3.098, 6.068], [11.678, 6.547, 1.882], [2.261, 3.152, 7.77], [7.279, 5.738, 5.675], [7.229, 9.869, 5.755], [2.7, 6.32, 1.449], [7.318, 0.335, 10.076], [3.29, 8.239, 8.325], [5.357, 3.346, 6.126], [9.249, 10.651, 11.832], [4.455, 10.235, 10.394], [11.782, 10.997, 4.637], [9.223, 3.047, 3.354], [4.983, 7.51, 3.308], [1.105, 0.101, 11.521], [5.702, 6.096, 11.952], [5.855, 3.049, 3.441], [11.593, 8.775, 10.919], [6.141, 0.616, 6.988], [3.898, 9.622, 5.646], [6.071, 9.33, 8.431], [7.202, 8.471, 11.364], [3.737, 10.149, 2.585], [11.154, 1.967, 9.573], [2.022, 0.64, 2.412], [3.776, 0.822, 8.777], [9.593, 11.727, 7.003], [8.493, 3.445, 9.156], [1.401, 6.151, 7.358], [2.813, 6.288, 10.432], [4.784, 0.355, 0.437], [4.566, 8.593, 0.602], [11.937, 3.282, 2.636], [7.202, 9.927, 2.139], [2.822, 2.529, 11.03], [2.849, 3.465, 1.886], [11.596, 5.733, 4.73], [5.744, 3.204, 0.249], [5.24, 3.993, 9.451], [9.053, 3.242, 0.019], [8.696, 0.053, 3.829], [2.802, 5.023, 4.908], [1.508, 10.728, 8.762], [7.136, 6.378, 8.99], [4.767, 6.231, 6.748], [0.16, 4.483, 11.791], [9.073, 8.585, 7.909], [4.764, 0.457, 4.324], [1.613, 8.964, 1.09], [2.226, 0.072, 6.233], [9.374, 5.983, 11.354], [0.297, 8.854, 6.748], [11.169, 6.723, 9.265], [1.973, 8.105, 3.794]]}}, "run_times": ["melt and quench on the learned potential PET-MAD-S 1.6 (with VASP's single points, to correct its pressure), 6 runs (101 atoms): 9,635 to 20,998 s each on 4 vCPUs (AMD EPYC).", "r²SCAN+rVV10 relaxation in VASP, 6 runs (101 atoms): 928 to 5,171 s each on 16 vCPUs (AMD EPYC, Intel Xeon).", "r²SCAN response to a field in VASP, 4 runs (101 atoms): 2,495 to 6,378 s each on 16 vCPUs (AMD EPYC, Intel Xeon).", "r²SCAN+rVV10 force constants in VASP, 4 runs (101 atoms): 1,561 to 2,399 s each on 16 vCPUs (AMD EPYC, Intel Xeon).", "r²SCAN+rVV10 elastic constants in VASP, 6 runs (101 atoms): 4,560 to 8,221 s each on 16 vCPUs (AMD EPYC, Intel Xeon).", "HSE06 levels in VASP, 4 runs (101 atoms): 421 to 763 s each on 16 vCPUs (AMD EPYC, Intel Xeon).", "r²SCAN optical spectrum in VASP, 4 runs (101 atoms): 1,400 to 2,163 s each on 16 vCPUs (AMD EPYC, Intel Xeon).", "r²SCAN response to a field in VASP (again, by damped steps, as the Born charges had missed their sum rule) (101 atoms): 6,079 s on 16 vCPUs (AMD EPYC)."]}